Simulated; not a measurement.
{"formula": "BaFe2O4", "space_group": "P6_322", "property": "refractive index and optical absorption", "method": {"name": "r²SCAN+U by independent particles, moved to HSE06's gap, without excitons, local fields, phonons or spin–orbit coupling", "program": "dft", "known_error": "We have no test on magnets, and in our tests on 54 other crystals with direct gaps over 1.2 eV, it missed the refractive index measured below the gap by 3% on average."}, "notes": ["In a magnet one shift for all transitions is crude, and those within an ion's own shell, which colour many such crystals, are missing.", "The onsets share the error of HSE06's gap. In our tests on 44 magnetic insulators of 3d metals, HSE06 missed the measured gap, mostly an edge of absorption, by 0.7 eV on average, and was usually too wide.", "Coordinates of k are in the reciprocal axes of the conventional cell.", "The remaining notes are on the crystal's structure and ground state.", "In our tests on oxides, the gap in r²SCAN with a U missed measured ones by 0.5 eV on average, and was about as often too wide as too narrow.", "r²SCAN+U can choose the wrong magnetic order, or give one to a crystal that really has none."], "caution": "The crystal's structure or ground state is in some doubt; see the notes after the results.", "values": {"refractive_index_at_long_wavelengths": 1.93, "electronic_permittivity": 3.71, "refractive_index_at_589_nm": 1.98, "refractive_index_at_589_nm_by_polarisation": {"across c": 1.98, "along c": 2.0}, "birefringence_at_long_wavelengths": 0.02, "birefringence_at_589_nm": 0.024, "abbe_number": 22, "onset_of_direct_absorption_at_1_per_μm_eV": 4.81, "onset_above_band_gap_eV": 0.21, "onset_of_direct_absorption_at_10_per_μm_eV": 4.81, "direct_absorption_at_589_nm_per_μm": 0, "efficiency_of_an_ideal_solar_cell_0.5_μm_thick_by_direct_absorption_percent": 0.0}, "structure": {"cell": {"a": 5.399, "c": 9.04}, "sites": [["Ba", "2b", 0, 0, 0.25], ["Fe", "4f", "1/3", "2/3", 0.0469], ["O", "2c", "1/3", "2/3", 0.25], ["O", "6g", 0.328, 0, 0]], "relaxed_in": "r²SCAN+U (U = 2.5 eV on Fe)", "starting_structure": "a calculated one from the Materials Project"}, "ground_state": {"method": "r²SCAN+U", "program": "dft", "energy_above_hull_meV_per_atom": 31, "magnetic_order": "antiferromagnetic"}, "notes_on_the_results": {"notes": ["Every transition is moved up by 1.09 eV, which makes the least direct gap 4.81 eV, as in HSE06. The band gap in HSE06 is 4.60 eV, and without phonons nothing is absorbed between the two.", "The transition across r²SCAN+U's least direct gap, at a point near k = (0.35, 0.31, 0.36), is weak: its Kane energy 2|p|²/m is 0.25 eV, as a mean over polarisations (0.20 across c and 0.36 along c). Several states lie at each end, and the Kane energy is summed over those at one end. The first transition at that point whose mean Kane energy is 1 eV or more lies 3.00 eV higher. But absorption is strong just above that gap, so the transition across the least direct gap doesn't describe the edge.", "Up to 12 eV, the mean ε₂, smoothed, has peaks of 6.1 at 5.6 eV, 3.0 at 7.9 eV and 2.7 at 9.3 eV.", "The remaining notes are on the crystal's structure and ground state.", "The crystal lies 31 meV per atom above another structure of this formula, one from the Materials Project in space group Cmc2_1."]}, "run_times": {"this_property": ["HSE06 single point with band energies (14 atoms, 32 k-points, bands at 4 k-points, spin-polarised): 70 s on 16 vCPUs (AMD EPYC).", "r²SCAN+U single point with independent-particle optics, 2 runs (14 atoms, 196 k-points, spin-polarised): 1.7 min (1 k-point for the optics, 57 empty bands) and 25 min (77 empty bands) on 4 vCPUs (AMD EPYC).", "Together these used 2.1 vCPU-hours."]}}